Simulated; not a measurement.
{"formula": "CaTiO3", "space_group": "I4/mcm", "property": "surface energy and band edges", "of": {"face": "(1 0 0)", "termination": "O, with CaTiO at 1.03 Å beneath it as cut"}, "method": {"name": "r²SCAN on a slab, with HSE06 for the band edges that are marked so", "program": "dft", "known_error": "In our tests on ten faces, ionisation energies were on average 0.4 eV off in HSE06 and 0.8 in r²SCAN, and up to 1.1 and 1.7 too low (MgO), and seven faces' affinities 0.3 and 0.4 eV off on average, and up to 0.9 and 1.2; the surface energy is untested."}, "notes": ["The slab is bare and stoichiometric. A learned potential (PET-OMat) chose its cut and starting positions, from which r²SCAN relaxed it, with its middle held. A reconstruction may have been missed.", "The remaining notes are on the crystal's structure and ground state.", "The gap in r²SCAN is typically 20 to 30% too narrow, by our tests."], "caution": "Some of these results are doubtful; see the notes after them.", "values": {"surface_energy_J_per_m2": 1.12, "ionisation_energy_eV": 6.59, "electron_affinity_eV": 3.85, "ionisation_energy_hse06_eV": 7.29, "electron_affinity_hse06_eV": 3.44, "gap_at_face_eV": 2.74, "tensile_surface_stress_averaged_over_directions_N_per_m": 0.5, "outer_atoms_move_out_from_slab_middle_A": {"O": -0.1}}, "structure": {"cell": {"a": 5.362, "c": 7.778}, "sites": [["Ca", "4b", 0, 0.5, 0.25], ["Ti", "4c", 0, 0, 0], ["O", "4a", 0, 0, 0.25], ["O", "8h", 0.1914, 0.6914, 0]], "relaxed_in": "r²SCAN", "starting_structure": "a calculated one from the Materials Project", "slab": {"atoms": 60, "thickness_A": 16.1, "surface_cell": {"a": 5.36, "b": 7.78, "gamma": 90.0}}}, "ground_state": {"method": "r²SCAN", "program": "dft", "energy_above_hull_meV_per_atom": 18, "magnetic_order": "none"}, "notes_on_the_results": {"notes": ["Relaxed in a learned potential, the crystal itself gains a little by distorting, which may have lowered this surface energy by up to 0.06 J/m².", "The cut breaks 9.6 Ca–O (2.68 Å) and 9.6 Ti–O (1.95 Å) bonds per nm², besides 19.2 Ca–O (3.04 Å) contacts, for the two new faces together.", "The remaining notes are on the crystal's structure and ground state.", "The crystal lies 18 meV per atom above another structure of this formula, a measured one (COD 1567488) in space group Pnma."]}, "run_times": {"this_property": ["The learned potential PET-OMat, first guess at the structure, which DFT may not use (10 atoms): 8 s on 4 vCPUs (AMD EPYC).", "The learned potential PET-OMat, screening and relaxations of candidate slabs, 3 runs (at most 128 atoms): from 48 s (1 face) to 7.6 min (12 faces) on 16 vCPUs (AMD EPYC), summing to 11 min.", "r²SCAN relaxation in a fixed cell, 5 runs (cell with vacuum): from 16 s (40 atoms, 9 k-points, 6 steps) to 99 s (100 atoms, 6 k-points, 9 steps) on 16 vCPUs (AMD EPYC), summing to 3.1 min.", "r²SCAN relaxation in a fixed cell (30 atoms, 9 k-points, cell with vacuum, 5 steps): 23 s on 4 vCPUs (AMD EPYC).", "r²SCAN single point, 9 runs: from 7 s (10 atoms, 108 k-points) to 44 s (50 atoms, 16 k-points, cell with vacuum) on 4 vCPUs (AMD EPYC), summing to 3.6 min.", "r²SCAN single point, 4 runs (cell with vacuum): from 20 s (60 atoms, 12 k-points) to 84 s (100 atoms, 12 k-points) on 16 vCPUs, summing to 2.7 min.", "r²SCAN single point with band energies, 3 runs (cell with vacuum): from 29 s (50 atoms, 16 k-points, bands at 17 k-points) to 2.3 min (100 atoms, 12 k-points, bands at 18 k-points) on 16 vCPUs (AMD EPYC), summing to 3.5 min.", "r²SCAN single point with band energies (10 atoms, 75 k-points, bands at 1 k-point): 4 s on 4 vCPUs (AMD EPYC).", "HSE06 single point with band energies (10 atoms, 75 k-points, bands at 3 k-points): 12 s on 16 vCPUs (AMD EPYC).", "HSE06 single point, 3 runs (cell with vacuum): from 83 s (30 atoms, 9 k-points) to 28 min (60 atoms, 6 k-points) on 16 vCPUs, summing to 34 min.", "Together these used 15 vCPU-hours.", "These runs were for 3 cuts of its faces together."]}}